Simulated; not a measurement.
{"title": "First ligand exchange, on β-Si₃N₄(0001) with 6.0 NH₂ and 6.0 NH per nm²: SiMe₄ binds at N–H and loses Me as CH₄", "sort": "first ligand exchange", "process": "Steps of this sort occur in a precursor's half-cycle of atomic layer deposition. These molecules and this surface are one of many combinations that were calculated for comparison, and need not be a working process.", "equation": "N–H* + SiMe₄ → N–SiMe₃* + CH₄", "notation": "A star marks what is bound to the surface. Me is methyl.", "surface": "β-Si₃N₄(0001) with 6.0 NH₂ and 6.0 NH per nm²", "molecules": ["SiMe₄, tetramethylsilane", "CH₄, methane"], "series": [{"series": "on several surfaces: SiMe₄ binds at X–H and loses Me as CH₄", "what_changes": "the surface", "here": "β-Si₃N₄(0001) with 6.0 NH₂ and 6.0 NH per nm²"}, {"series": "on β-Si₃N₄(0001) with 6.0 NH₂ and 6.0 NH per nm²: MMe₄ binds at N–H and loses Me as CH₄", "what_changes": "the central atom M", "here": "Si"}, {"series": "on β-Si₃N₄(0001) with 6.0 NH₂ and 6.0 NH per nm²: SiL₄ binds at N–H and loses L as HL", "what_changes": "the ligand L", "here": "Me"}, {"series": "on β-Si₃N₄(0001) with 6.0 NH₂ and 6.0 NH per nm²: a precursor of Si binds at N–H and loses Me as CH₄", "what_changes": "the rest of the precursor", "here": "SiMe₄"}], "method": {"slab": "The slab was cut from the bulk crystal, with five atomic planes. Its lowest layers are held at the bulk's places, and their cut bonds are capped with H. Its top was annealed with the learned potential PET-MAD-S 1.6, and r²SCAN+rVV10 then chose among several forms. The cell has r²SCAN+rVV10's own lattice constants. The crystal's own narrow channels run straight through the slab, to its held back. For this record DFT relaxed all but the 60 held atoms of the slab's 159 (Si₄₅N₆₉H₄₅), in a periodic cell of 13.16 by 13.16 Å at 120° (1.50 nm²) that is 27.5 Å high. Any DFT that went into making the slab beforehand, as for its lattice constants, was done in our DFT code, another plane-wave PAW code.", "dft": "Plane-wave PAW DFT in VASP 6.6.1, with a cutoff of 500 eV, the Γ point alone, Gaussian smearing of 0.01 eV and a dipole correction. Each gas is one molecule in a box, at the same cutoff. The PAW datasets are VASP's C_GW_new, H_GW, N_GW_new and Si, whose projectors are applied in real space on slabs. Structures were converged on r²SCAN+rVV10's own forces, to 0.03 eV/Å unless a doubt says otherwise, by our optimiser, in which a learned potential only chooses the next point. Each energy is then a single point from a fresh start, with its total moment held at a whole number. Where a closed shell on a slab had orbitals that polarise easily, or a narrow gap, a start with opposed moments was tried too, and a triplet if that won, if the gap was narrow or, in r²SCAN+rVV10, if one atom had filled and empty levels close together. A molecule with a small gap was tried at other total moments. Other methods began from r²SCAN+rVV10's moments, and on a slab kept an open shell's total. The lowest state is given, and that search can miss a lower one. The values in HSE06-D3(BJ), rev-vdW-DF2 and RPBE are such single points on r²SCAN+rVV10's structures, and not those methods' own minima or saddles. RPBE has no dispersion term, so can put a state that dispersion binds, as it does a large adsorbed molecule, far too high. Short launches in RPBE start each run, seed its spins, and print the charges of r²SCAN+rVV10's orbitals, which they then hold still. Their energies and forces, of which VASP can warn, aren't used.", "search": "Paths were searched with the potential PET-MAD (PET-MAD-S 1.6, learned from r²SCAN without spin), with D3(BJ) added. From 8 choices of reacting atoms it relaxed 224 poses with the bonds half made, tried to climb from 32 of them to saddles, and drove the bonds from 20 other starts, and found 33 paths, repeats included. The choices were of these sorts: at an NH₂ bonded to one Si, with that group's own hydrogen; at an NH bonded to two Si, with that group's own hydrogen; at an NH₂ bonded to one Si, whose proton is passed on by an NH bonded to two Si; at an NH bonded to two Si, whose proton is passed on by an NH₂ bonded to one Si. A second learned potential made 189 further searches for saddles and relaxed 200 poses of the adsorbed gas. 9 of the lowest paths were then tried in DFT. The record gives one that runs downhill from the gas if there is one, and otherwise the lowest, preferring those without side reactions. Each saddle has a negative curvature in DFT, and was followed down on both sides. A lower path, or another reaction altogether, may exist. Any barrier between the gas and the path's start wasn't searched for in DFT.", "clusters": "A value “on a cluster” is the slab's in HSE06-D3(BJ), plus the named method's less HSE06-D3(BJ)'s on C4H17NSi2, which is cut from each structure around the reacting atoms, with H on its 3 cut bonds. A gas is its own cluster. Those runs are PySCF's, all-electron and scalar-relativistic (X2C), with density fitting and no counterpoise correction. The functionals are in x2c-TZVPPall with added diffuse functions, and the VV10 and rVV10 terms are evaluated on densities that were converged without them. CCSD(T) is on restricted Hartree–Fock orbitals in x2c-TZVPPall, with a frozen core, and without the empty natural orbitals that MP2 and HSE06 hardly fill. MP2 adds those orbitals and the step to x2c-QZVPPall with diffuse functions, without extrapolating. Whatever the cluster leaves out, such as most of a molecule's binding by dispersion, stays the hybrid's. As a test of the cut, the change from r²SCAN+rVV10 to HSE06-D3(BJ) in the barrier differs by 0.07 eV between cluster and slab, or 3% of that value. In six other cases, ωB97M-V's values on a cluster lay a mean 0.07 eV (6%) from its values on the whole slab in our DFT code, mostly binding more, and 0.19 eV (25%) for one adsorption.", "zero_point_terms": "They are harmonic, from the vibrations of 12 atoms at and around the reacting bonds, with all the others held. Each is for r²SCAN+rVV10's own states, and needn't suit a method whose value is between others. None is given for a value whose free molecule isn't wholly among those atoms. DFT's are from central differences of 0.03 Å, which soften the turning of an X–H, so that a free H₂'s or HF's reads up to about 200i cm⁻¹. "}, "known_errors": ["This sort of step missed our check against measurements. Against 4 measured apparent activation energies, of silanes with silica's OH and of water with Al–CH₃, with zero-point terms added, r²SCAN+rVV10 was off by 0.27 eV on average (31% of their mean size), and too low in 2. On the same structures the error was 0.26 eV (30%) in HSE06-D3(BJ), 0.28 eV (33%) in rev-vdW-DF2, 0.48 eV (56%) in RPBE. Of 5 differences over 0.3 eV between those cases, r²SCAN+rVV10 had the right sign in 3, and was off by 0.45 eV (55%) on average. One reference was measured in supercritical CO₂, and one is our slope through two measured rates. No barrier of a metal precursor, or on a nitride, was checked. As a rough test of energies, one molecule's ligand exchanges in r²SCAN+rVV10 released this share of a whole cycle's measured heat, which includes the film's condensation: 72% for Al₂O₃. These checks, and any counts of repeated searches, are from calculations in our DFT code, another code. On our DFT code's structures for 81 cases, VASP's barriers and energies differed from that code's by a mean 0.016 eV in r²SCAN+rVV10 (1.4% of their mean size), by 0.009 eV or less in HSE06-D3(BJ) and RPBE (under 1%), and by 0.031 eV in rev-vdW-DF2 (3%). In the 38 quickest of 64 cases that were repeated whole, r²SCAN+rVV10's values differed by a median 0.013 eV (1%). But three of those searches ended with another path or site, and had values up to fourfold, or 1.5 eV, apart.", "In 97 random steps of this kind, searched with one potential, a second search with twice the tries found a path more than 0.1 eV lower, or one with no barrier, in 16, where barriers averaged 0.9 eV. Three slower ones hadn't ended, and neither search can find a mechanism that wasn't among its routes.", "In our DFT code, a finer k-mesh moved barriers and reaction energies by under 0.01 eV on average (under 1%), and by 0.17 eV at most.", "Energies are electronic ones, extrapolated to no smearing, with no zero-point, thermal or entropy terms and no spin–orbit coupling. They hold for this slab and coverage, and the slab's size wasn't varied for this case."], "reacting_bonds": {"site_and_mechanism": "at an NH₂ bonded to one Si, with that group's own hydrogen", "bonds_to_form": ["H137–C161", "Si160–N134"], "bonds_to_break": ["N134–H137", "Si160–C161"]}, "outcome": "One saddle was found on the path.", "values": [{"quantity": "barrier", "definition": "The energy of the saddle less that of the adsorbed complex. The path itself starts 0.09 eV above the latter, and no barrier between those two was calculated.", "eV": {"r²SCAN+rVV10": 2.35, "CCSD(T) on a cluster": 2.45, "HSE06-D3(BJ)": 2.33, "rev-vdW-DF2": 2.33, "RPBE": 3.01, "ωB97M-V on a cluster": 2.42}, "agreement": "The slab's 3 methods with dispersion span 0.02 eV, or 1% of r²SCAN+rVV10's value.", "zero_point_term_to_add_eV": {"r²SCAN+rVV10": -0.1}}, {"quantity": "saddle's energy from the gas", "definition": "The energy of the saddle less that of the reactants apart. It's negative where the saddle lies below the gas's level.", "eV": {"r²SCAN+rVV10": 1.91, "CCSD(T) on a cluster": 1.98, "HSE06-D3(BJ)": 1.86, "rev-vdW-DF2": 1.94, "RPBE": 3.19, "ωB97M-V on a cluster": 1.96}, "agreement": "The slab's 3 methods with dispersion agree on the sign, and span 0.08 eV, or 4% of r²SCAN+rVV10's value. RPBE, without dispersion, has the same sign as r²SCAN+rVV10."}, {"quantity": "reverse barrier", "definition": "The energy of the saddle less that of the path's end.", "eV": {"r²SCAN+rVV10": 3.03, "CCSD(T) on a cluster": 3.24, "HSE06-D3(BJ)": 3.07, "rev-vdW-DF2": 2.97, "RPBE": 3.37, "ωB97M-V on a cluster": 3.18}, "agreement": "The slab's 3 methods with dispersion span 0.10 eV, or 3% of r²SCAN+rVV10's value.", "zero_point_term_to_add_eV": {"r²SCAN+rVV10": -0.07}}, {"quantity": "largest rise", "definition": "Each method's own largest rise from one state to a later one, between the reactants and the products, among the states that it calculated. In r²SCAN+rVV10 it's from the adsorbed complex to the saddle.", "eV": {"r²SCAN+rVV10": 2.35, "CCSD(T) on a cluster": 2.45, "HSE06-D3(BJ)": 2.33, "rev-vdW-DF2": 2.33, "RPBE": 3.19, "ωB97M-V on a cluster": 2.42}, "agreement": "The slab's 3 methods with dispersion span 0.02 eV, or 1% of r²SCAN+rVV10's value.", "zero_point_term_to_add_eV": {"r²SCAN+rVV10": -0.1}}, {"quantity": "adsorption energy", "definition": "The energy of the adsorbed complex less that of the reactants apart. It's negative where the gas binds, before it reacts. Only places near the reacting sites were searched.", "eV": {"r²SCAN+rVV10": -0.43, "CCSD(T) on a cluster": -0.46, "HSE06-D3(BJ)": -0.48, "rev-vdW-DF2": -0.39, "RPBE": 0.19, "ωB97M-V on a cluster": -0.46}, "agreement": "The slab's 3 methods with dispersion agree on the sign, and span 0.09 eV, or 21% of r²SCAN+rVV10's value. RPBE, without dispersion, has the opposite sign to r²SCAN+rVV10."}, {"quantity": "reaction energy", "definition": "The energy of the products apart less that of the reactants apart. It's negative where the step releases energy. The surface after was relaxed from this path's end, and may not be in its lowest form.", "eV": {"r²SCAN+rVV10": -0.97, "CCSD(T) on a cluster": -1.11, "HSE06-D3(BJ)": -1.06, "rev-vdW-DF2": -0.9, "RPBE": -0.25, "ωB97M-V on a cluster": -1.08}, "agreement": "The slab's 3 methods with dispersion agree on the sign, and span 0.16 eV, or 16% of r²SCAN+rVV10's value. RPBE, without dispersion, has the same sign as r²SCAN+rVV10."}, {"quantity": "reaction energy before anything leaves", "definition": "The energy of the path's end less that of the reactants apart.", "eV": {"r²SCAN+rVV10": -1.11, "CCSD(T) on a cluster": -1.26, "HSE06-D3(BJ)": -1.21, "rev-vdW-DF2": -1.03, "RPBE": -0.17, "ωB97M-V on a cluster": -1.22}, "agreement": "The slab's 3 methods with dispersion agree on the sign, and span 0.18 eV, or 16% of r²SCAN+rVV10's value. RPBE, without dispersion, has the same sign as r²SCAN+rVV10."}, {"quantity": "desorption energy of what leaves", "definition": "The energy of the products apart less that of the path's end. It includes the surface's relaxation afterwards, and no barrier to it was searched for.", "eV": {"r²SCAN+rVV10": 0.14, "CCSD(T) on a cluster": 0.15, "HSE06-D3(BJ)": 0.16, "rev-vdW-DF2": 0.13, "RPBE": -0.08, "ωB97M-V on a cluster": 0.15}, "agreement": "The slab's 3 methods with dispersion agree on the sign, and span 0.03 eV, or 21% of r²SCAN+rVV10's value. RPBE, without dispersion, has the opposite sign to r²SCAN+rVV10.", "zero_point_term_to_add_eV": {"r²SCAN+rVV10": -0.03}}], "rate_constants": {"about": "log₁₀ of rates in s⁻¹ over one saddle at one site, by harmonic transition-state theory. Each takes its method's energies, and r²SCAN+rVV10's quantum vibrations of the atoms that the zero-point terms cover, with those under 50 cm⁻¹ raised to that. The spread is that of the methods with dispersion. It isn't the whole error, since tunnelling, other paths, anharmonic motion and the other atoms' entropy are left out. None is given where a barrier is too low for the theory, or from a molecule that the method binds by under 3kT. They haven't been checked against measurements, and aren't rates of growth or etching.", "tables": [{"of": "From the adsorbed complex over the saddle. The molecule can desorb instead, so this doesn't rank gases by how readily they react.", "rates": [{"celsius": 100, "log10_per_second": {"r²SCAN+rVV10": -18.0, "CCSD(T) on a cluster": -19.3, "HSE06-D3(BJ)": -17.8, "rev-vdW-DF2": -17.7, "RPBE": null, "ωB97M-V on a cluster": -19.0}, "spread_in_decades": 1.6}, {"celsius": 200, "log10_per_second": {"r²SCAN+rVV10": -11.6, "CCSD(T) on a cluster": -12.6, "HSE06-D3(BJ)": -11.4, "rev-vdW-DF2": -11.4, "RPBE": null, "ωB97M-V on a cluster": -12.4}, "spread_in_decades": 1.2}, {"celsius": 300, "log10_per_second": {"r²SCAN+rVV10": -7.4, "CCSD(T) on a cluster": -8.3, "HSE06-D3(BJ)": -7.3, "rev-vdW-DF2": -7.3, "RPBE": null, "ωB97M-V on a cluster": -8.1}, "spread_in_decades": 1.0}, {"celsius": 400, "log10_per_second": {"r²SCAN+rVV10": -4.5, "CCSD(T) on a cluster": -5.3, "HSE06-D3(BJ)": -4.4, "rev-vdW-DF2": -4.4, "RPBE": null, "ωB97M-V on a cluster": -5.1}, "spread_in_decades": 0.9}]}, {"of": "Backwards from the path's end over the saddle. The molecule can desorb instead, so this doesn't rank gases by how readily they react.", "rates": [{"celsius": 100, "log10_per_second": {"r²SCAN+rVV10": -29.5, "CCSD(T) on a cluster": -32.5, "HSE06-D3(BJ)": -30.1, "rev-vdW-DF2": -28.8, "RPBE": null, "ωB97M-V on a cluster": -31.7}, "spread_in_decades": 3.7}, {"celsius": 200, "log10_per_second": {"r²SCAN+rVV10": null, "CCSD(T) on a cluster": -23.5, "HSE06-D3(BJ)": -21.6, "rev-vdW-DF2": null, "RPBE": null, "ωB97M-V on a cluster": null}}]}]}, "notes": ["A separate search over sites and conformers found no product of this equation alone that lies more than 0.05 eV below this path's.", "HSE06-D3(BJ)'s exact exchange is on VASP's coarser grid (PRECFOCK = Fast). "], "states": {"about": "All of these are r²SCAN+rVV10's, unless a key names another method. An atom's number is its place in the cell, and a bonded neighbour is any atom within about 1.3 times the sum of the covalent radii, which at a saddle can be a mere contact. Energies count from the surface before the step, with any arriving gas far away. An imaginary wavenumber is from DFT's curvature along a direction that the optimiser's model gave, so its size is roughly a lower limit. Stiff vibrations are the harmonic ones above 1300 cm⁻¹, of the atoms around the reacting bonds alone. A slab's gap and edges are those of the whole thin slab at its k-points, surface states and underside included, so they aren't the material's own. Where a molecule has no bound empty level, its LUMO is a state of its box. The dipole is the whole cell's, and is positive where its positive end is on top. Bader's charges are from VASP's smooth valence density, in basins that critic2 found, and in tests lay up to 0.23 e from those of our DFT code (about 6% of Si's, and 10% of H's). ", "in_order": [{"state": "the surface before the step", "is": "a minimum", "lengths_Å": {"N134–H137": 1.01}, "stiff_vibrations_per_cm": [1526, 3502, 3602], "bonded_neighbours_Å": {"N134": "H140 1.01, H137 1.01, Si86 1.73", "H137": "N134 1.01"}, "bader_charges_e": {"N134": -1.65, "H137": 0.41}, "gap_eV": {"r²SCAN+rVV10": 3.7, "HSE06-D3(BJ)": 4.14}, "band_edges_from_the_vacuum_eV": {"r²SCAN+rVV10": {"highest_filled": -4.24, "lowest_empty": -0.54}, "HSE06-D3(BJ)": {"highest_filled": -4.87, "lowest_empty": -0.73}}, "dipole_e_Å": 0.75}, {"state": "the arriving gas", "is": "a molecule of SiC₄H₁₂", "lengths_Å": {"Si160–C161": 1.87}, "stiff_vibrations_per_cm": [1449, 1449, 3014, 3093, 3097], "bonded_neighbours_Å": {"Si160": "C165 1.87, C169 1.87, C161 1.87, C173 1.87", "C161": "H163 1.09, H164 1.09, H162 1.09, Si160 1.87"}, "bader_charges_e": {"Si160": 2.8, "C161": -0.6}, "homo_lumo_gap_eV": {"r²SCAN+rVV10": 7.05, "HSE06-D3(BJ)": 7.36}}, {"state": "the adsorbed complex", "is": "a minimum off the path, the lowest that was found with the gas whole, which may lie at another site", "energy_eV": -0.43, "lengths_Å": {"Si160–C161": 1.87, "H166–H159": 2.37, "H162–H148": 2.38}, "stiff_vibrations_per_cm": [1443, 1449, 1523, 3007, 3084, 3100, 3496, 3596], "bonded_neighbours_Å": {"H148": "N142 1.01", "H159": "N153 1.01", "Si160": "C165 1.87, C173 1.87, C169 1.87, C161 1.87", "C161": "H162 1.09, H163 1.10, H164 1.10, Si160 1.87", "H162": "C161 1.09", "H166": "C165 1.09"}, "bader_charges_e": {"H148": 0.47, "H159": 0.47, "Si160": 2.79, "C161": -0.67, "H162": 0.03, "H166": 0.05, "sum over the atoms from the gas": -0.01}, "gap_eV": {"r²SCAN+rVV10": 3.67, "HSE06-D3(BJ)": 4.07}, "dipole_e_Å": 0.68}, {"state": "the path's start", "is": "a minimum", "energy_eV": -0.34, "lengths_Å": {"H137–C161": 2.74, "Si160–N134": 4.6, "N134–H137": 1.01, "Si160–C161": 1.88}}, {"state": "the saddle", "is": "a saddle", "energy_eV": 1.91, "lengths_Å": {"H137–C161": 1.66, "Si160–N134": 1.88, "N134–H137": 1.13, "Si160–C161": 2.42}, "angles_deg": {"N134–H137–C161": 152, "Si160–C161–H137": 54, "H137–N134–Si160": 77, "C161–Si160–N134": 77}, "imaginary_wavenumber_per_cm": 631, "stiff_vibrations_per_cm": [1433, 1458, 1542, 2072, 2957, 3038, 3065, 3241], "bonded_neighbours_Å": {"N134": "H140 1.03, H137 1.13, Si86 1.78, Si160 1.88", "H137": "N134 1.13", "Si160": "N134 1.88, C169 1.89, C173 1.89, C165 1.91, C161 2.42", "C161": "H162 1.10, H163 1.10, H164 1.10, Si160 2.42"}, "bader_charges_e": {"N134": -1.88, "H137": 0.46, "Si160": 2.8, "C161": -0.41}, "gap_eV": {"r²SCAN+rVV10": 3.64, "HSE06-D3(BJ)": 4.03}, "dipole_e_Å": 0.24}, {"state": "the path's end", "is": "a minimum", "energy_eV": -1.11, "lengths_Å": {"H137–C161": 1.09, "Si160–N134": 1.72, "N134–H137": 5.18, "Si160–C161": 5.43}, "bonded_neighbours_Å": {"N134": "H140 1.03, Si86 1.72, Si160 1.72", "H137": "C161 1.09", "Si160": "N134 1.72, C173 1.87, C169 1.87, C165 1.88", "C161": "H162 1.09, H164 1.09, H163 1.09, H137 1.09"}, "bader_charges_e": {"N134": -2.06, "H137": 0.0, "Si160": 2.88, "C161": 0.01}, "gap_eV": {"r²SCAN+rVV10": 3.76, "HSE06-D3(BJ)": 4.21}, "dipole_e_Å": 0.6}, {"state": "the surface after the step", "is": "a minimum", "lengths_Å": {"Si160–N134": 1.72}, "stiff_vibrations_per_cm": [3228], "bonded_neighbours_Å": {"N134": "H140 1.03, Si86 1.72, Si160 1.72", "Si160": "N134 1.72, C173 1.87, C169 1.87, C165 1.88"}, "bader_charges_e": {"N134": -2.05, "Si160": 2.89}, "gap_eV": {"r²SCAN+rVV10": 3.79, "HSE06-D3(BJ)": 4.24}, "band_edges_from_the_vacuum_eV": {"r²SCAN+rVV10": {"highest_filled": -4.43, "lowest_empty": -0.64}, "HSE06-D3(BJ)": {"highest_filled": -5.05, "lowest_empty": -0.81}}, "dipole_e_Å": 0.6}, {"state": "the leaving gas", "is": "a molecule of CH₄", "lengths_Å": {"H137–C161": 1.09}, "bonded_neighbours_Å": {"H137": "C161 1.09", "C161": "H163 1.09, H137 1.09, H162 1.09, H164 1.09"}, "bader_charges_e": {"H137": -0.01, "C161": 0.06}, "homo_lumo_gap_eV": {"r²SCAN+rVV10": 9.67, "HSE06-D3(BJ)": 10.15}}]}, "structures": {"about": "Positions in Å of the reacting groups and the atoms that hold them, with the vacuum along +z. The slab is periodic in its plane, so two bonded atoms may be printed a cell apart. The minima and saddles are r²SCAN+rVV10's.", "the path's start": "Si86 1.54 9.81 13.02; N134 2.09 8.97 14.42; H137 2.02 9.50 15.28; H140 1.78 8.01 14.55; Si160 0.62 11.25 18.14; C161 2.29 11.33 17.29; H162 2.93 12.10 17.74; H163 2.20 11.57 16.22; H164 2.83 10.38 17.36; C165 -0.51 10.12 17.17; H166 -0.07 9.12 17.04; H167 -1.47 9.99 17.68; H168 -0.71 10.53 16.18; C169 0.85 10.62 19.88; H170 1.54 11.25 20.45; H171 1.27 9.61 19.88; H172 -0.10 10.58 20.42; C173 -0.13 12.97 18.20; H174 -0.33 13.37 17.20; H175 0.52 13.67 18.72; H176 -1.09 12.95 18.73", "the saddle": "Si86 1.51 9.83 13.03; N134 1.87 8.90 14.51; H137 2.95 8.90 14.88; H140 1.65 7.92 14.29; Si160 1.68 9.21 16.36; C161 4.09 9.05 16.08; H162 4.18 8.92 17.17; H163 4.62 9.98 15.86; H164 4.66 8.22 15.64; C165 -0.20 9.36 16.61; H166 -0.74 8.44 16.36; H167 -0.33 9.51 17.69; H168 -0.68 10.21 16.11; C169 1.94 7.57 17.27; H170 2.42 7.75 18.24; H171 2.61 6.91 16.71; H172 0.99 7.06 17.45; C173 2.14 10.93 16.97; H174 2.31 11.56 16.08; H175 3.06 10.97 17.56; H176 1.33 11.39 17.55", "the path's end": "Si86 1.53 9.81 13.04; N134 1.99 8.89 14.41; H137 6.27 6.62 16.23; H140 1.88 7.90 14.15; Si160 1.94 9.06 16.12; C161 6.41 6.18 17.22; H162 5.44 5.85 17.61; H163 6.82 6.93 17.90; H164 7.09 5.33 17.16; C165 0.21 9.26 16.82; H166 -0.41 8.37 16.63; H167 0.24 9.41 17.90; H168 -0.31 10.12 16.38; C169 2.68 7.48 16.82; H170 2.72 7.49 17.91; H171 3.69 7.34 16.44; H172 2.09 6.62 16.50; C173 2.93 10.52 16.73; H174 2.50 11.47 16.39; H175 3.97 10.47 16.39; H176 2.93 10.54 17.82"}, "run_times": ["search for the step's paths with the learned potential PET-MAD and D3(BJ) (176 atoms): 9,287 s on 16 vCPUs (AMD EPYC).", "first guesses at the step's saddles with the learned potential PET-MAD and D3(BJ) (176 atoms): 728 s on 16 vCPUs (AMD EPYC).", "searches for saddles and their ends with a learned potential, and not DFT, 3 runs (176 atoms): 48 to 470 s each on one shared H100.", "relaxations with a learned potential, and not DFT, 2 runs (171 to 176 atoms): 26 to 31 s each on one shared H100.", "checks of the proposed structures with the learned potential PET-MAD and D3(BJ), 2 runs (176 atoms): 51 to 168 s each on 8 vCPUs (AMD EPYC).", "search for the lowest product with the learned potential PET-MAD and D3(BJ) (176 atoms): 611 s on 16 vCPUs (Intel Xeon).", "single points of a molecule or a capped cluster in HSE06-D3(BJ), ωB97M-V, r²SCAN+rVV10, in a triple-zeta basis, in PySCF, 7 runs (5 to 24 atoms): 13 to 141 s each on 8 vCPUs (AMD EPYC, Intel Xeon).", "CCSD(T) of a molecule or a capped cluster in a triple-zeta basis, with MP2 in a quadruple-zeta one, in PySCF, 4 runs (5 to 19 atoms): 9 to 177 s each on 8 vCPUs (AMD EPYC, Intel Xeon).", "CCSD(T) of a molecule or a capped cluster in a triple-zeta basis, with MP2 in a quadruple-zeta one, in PySCF, 3 runs (24 atoms): 317 to 323 s each on 16 vCPUs (AMD EPYC, Intel Xeon)."]}